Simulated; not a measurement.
{"formula": "Sc2Al", "space_group": "P6_3/mmc", "property": "magnetic ordering temperature, exchange couplings and magnons", "method": {"name": "r²SCAN linear response, with a classical Monte Carlo", "program": "The DFT code and UppASD 6.0.2"}, "notes": ["The spins are turned slightly, with all the electrons free to relax, and the energy is mapped on E = −Σ J e·e over pairs of unit vectors, so a positive J favours parallel spins.", "The Curie–Weiss temperature is much rougher than an ordering temperature, and can have the wrong sign where couplings compete.", "A coupling's neighbours are the number of such pairs that an atom of its first site has, on average.", "An element's sites are numbered as they come in the structure."], "caution": "Some of these results are doubtful; see the notes after them.", "structure": {"cell": {"a": 4.89, "c": 6.166}, "sites": [["Sc", "2a", 0, 0, 0], ["Sc", "2c", "1/3", "2/3", 0.25], ["Al", "2d", "1/3", "2/3", 0.75]], "relaxed_in": "r²SCAN", "starting_structure": "a calculated one from the Materials Project"}, "values": {"curie_temperature_K": 105, "mean_field_temperature_K": 153, "curie_weiss_temperature_K": 153, "model_keeps_the_order": true, "magnon_bandwidth_meV": 198, "mean_spins_with_what_they_induce_μB": {"Sc1": 0.78}, "chief_couplings": [{"pair": "Sc1–Sc1", "distance_Å": 3.08, "neighbours": 2, "J_meV": 11.9}, {"pair": "Sc1–Sc1", "distance_Å": 4.89, "neighbours": 6, "J_meV": 2.8}, {"pair": "Sc1–Sc1", "distance_Å": 5.78, "neighbours": 12, "J_meV": 0.8}, {"pair": "Sc1–Sc1", "distance_Å": 6.17, "neighbours": 2, "J_meV": -5.0}, {"pair": "Sc1–Sc1", "distance_Å": 7.87, "neighbours": 12, "J_meV": -0.4}, {"pair": "Sc1–Sc1", "distance_Å": 8.47, "neighbours": 6, "J_meV": 0.5}, {"pair": "Sc1–Sc1", "distance_Å": 9.25, "neighbours": 2, "J_meV": 1.7}]}, "ground_state": {"method": "r²SCAN", "program": "dft", "energy_above_hull_meV_per_atom": 0, "magnetic_order": "ferromagnetic"}, "notes_on_the_results": {"notes": ["In this calculation it is a metal. The moment on Sc2 (0.31 μB) counts as induced, and not as a spin. Induced moments are by Hirshfeld's partitioning.", "All of one atom's couplings add up to: Sc1 +39.7 meV. The model fades them out between 12 and 24 Å, and each sum is of the faded ones, though the chief couplings are given whole.", "In the model this order is stable against every small turn, so no spiral, canting or other order lies lower.", "Moments this small change their size as they turn, which the model leaves out, so the temperatures may be wrong by a factor of two or more. Couplings that oppose this order cancel 40% of those that favour it. The Monte Carlo's figure is sensitive to errors in that share.", "The magnons are from linear spin-wave theory without anisotropy, and the stiffness D of ħω = Dq² is 368 meV Å², the geometric mean of three principal values that run from 310 to 400. That is an exchange stiffness A of 1.8 pJ/m. But the long waves depend too much on distant couplings for that to be given as a value. The higher magnons would be broadened by the electrons' spin flips. The model holds these small moments at a fixed size, so its magnons may be far off.", "The response is on a k-mesh of 800 points, with a smearing of 0.1 eV.", "A metal's distant couplings converge slowly. In our test on 142 metals of up to 16 atoms, by the force theorem, a k-mesh 1.5 times as fine, with the couplings faded out by 36 Å, changed the mean-field temperature by a median 1%. It changed those stiffnesses and magnon speeds that we would give as values by a median 3%, and one in ten by over 14%, and it reversed the order's stability against small turns in 9 of the metals.", "The remaining notes are on the crystal's structure and ground state.", "DFT often gives a metal weak moments that the real one lacks, so this one's may not be real."]}, "run_times": {"this_property": ["r²SCAN single point (6 atoms, 180 k-points, spin-polarised, light settings): 9 s on 4 vCPUs (AMD EPYC).", "r²SCAN single point with exchange couplings (6 atoms, 800 k-points, spin-polarised): 12 min on 4 vCPUs (Intel Xeon).", "UppASD, classical Heisenberg Monte Carlo temperature scan with the model's ground state and spin waves (2 spins and 914 couplings per cell, supercells of some thousands of spins): 5.8 min on 2 vCPUs (Intel Xeon).", "Together these used 60 vCPU-minutes."]}}